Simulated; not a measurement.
{"formula": "Tl2InBr3", "space_group": "R-3c", "property": "refractive index and optical absorption", "method": {"name": "r²SCAN+rVV10 by independent particles, moved to HSE06's gap, without excitons, local fields, phonons or spin–orbit coupling", "program": "dft", "known_error": "In our tests on 54 crystals with direct gaps over 1.2 eV, it missed the refractive index measured below the gap by 3% on average, while Abbe numbers were about a quarter too high, and absorption near the edge was often only half the measured."}, "notes": ["If p, d or f levels of Tl form a band edge, spin–orbit coupling mixes them, which can shrink the spread between polarisations.", "The onsets share the error of HSE06's gap. In our tests on 150 semiconductors to which it gave 1 to 4 eV, HSE06 missed the measured gap by 0.3 eV on average, and was up to about 1 eV too narrow in ionic ones.", "In our tests on five halides of Tl or Pb, HSE06's gap with the coupling was 0.4 to 1.0 eV narrower than the measured one.", "The remaining notes are on the crystal's structure and ground state.", "Without spin–orbit coupling, the gap in r²SCAN+rVV10 of a halide of Tl or Pb is typically about 10% too narrow.", "With spin–orbit coupling a gap in r²SCAN+rVV10 is usually too narrow, so it needn't be nearer the real one than the gap without."], "caution": "Some of these results are doubtful; see the notes after them.", "structure": {"cell": {"a": 7.712, "c": 24.691}, "sites": [["Tl", "12c", 0, 0, 0.1675], ["In", "6b", 0, 0, 0], ["Br", "18e", 0.3383, 0, 0.25]], "relaxed_in": "r²SCAN+rVV10", "starting_structure": "a calculated one from the Alexandria database"}, "values": {"refractive_index_at_long_wavelengths": 2.29, "electronic_permittivity": 5.25, "refractive_index_at_589_nm": 2.49, "refractive_index_at_589_nm_by_polarisation": {"across c": 2.42, "along c": 2.62}, "birefringence_at_long_wavelengths": 0.146, "birefringence_at_589_nm": 0.2, "abbe_number": null, "onset_of_direct_absorption_at_1_per_μm_eV": 2.01, "onset_above_band_gap_eV": 0.2, "onset_of_direct_absorption_at_10_per_μm_eV": 3.31, "direct_absorption_at_589_nm_per_μm": 1.2, "efficiency_of_an_ideal_solar_cell_0.5_μm_thick_by_direct_absorption_percent": 19.4}, "ground_state": {"method": "r²SCAN+rVV10", "program": "dft", "energy_above_hull_meV_per_atom": 56, "magnetic_order": "none"}, "notes_on_the_results": {"notes": ["Every transition is moved up by 0.33 eV, which makes the least direct gap 1.84 eV, as in HSE06. The band gap in HSE06 is 1.81 eV, and without phonons nothing is absorbed between the two.", "The transition across r²SCAN+rVV10's least direct gap, at Γ, is allowed: its Kane energy 2|p|²/m is 1.95 eV, as a mean over polarisations (0.00 across c and 5.9 along c).", "Some polarisation reaches 1 per μm at 1.86 eV, and at 2.52 eV all of them do, a spread of 0.66 eV. By axis, it is first reached at 2.52 eV across c and 1.86 eV along c.", "Up to 9 eV, the mean ε₂, smoothed by 0.1 eV, has peaks of 8.5 at 5.4 eV and 7.9 at 6.3 eV.", "Light of 589 nm lies above the direct gap, so the index there is the real part of a complex one, which we haven't tested and which can change fast with the wavelength. The mean index rises by 0.1497 from 656 to 486 nm, for an Abbe number of 10.0, which doesn't count, since the crystal absorbs at or near those wavelengths.", "Sunlight (AM1.5G) offers 19.3 mA/cm² above the band gap of 1.81 eV, of which a film 500 nm thick on a mirror, with no reflection at its front, absorbs 14.0. With only the radiative loss of a perfect absorber with that gap, a film's efficiency would be 19.4%.", "Spin–orbit coupling, which is left out, narrows the least direct gap by 0.17 eV, and may move the onsets by as much. The absorption at 589 nm could then be much stronger."]}, "run_times": {"this_property": ["HSE06 single point with band energies (12 atoms, 50 k-points, bands at 1 k-point): 35 s on 16 vCPUs (Intel Xeon).", "r²SCAN+rVV10 single point with independent-particle optics (12 atoms, 50 k-points, 133 bands, k·p interpolation between the k-points): 83 s on 4 vCPUs (Intel Xeon).", "r²SCAN+rVV10 single point with independent-particle optics (12 atoms, 50 k-points, 1 k-point for the optics, 25 empty bands): 39 s on 4 vCPUs (Intel Xeon).", "Together these used 17 vCPU-minutes."]}}